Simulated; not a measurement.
{"formula": "CoNb2O6", "space_group": "Pbcn", "property": "magnetic ordering temperature, exchange couplings and magnons", "method": {"name": "r²SCAN+U (U = 2.3 eV on Co) fit to collinear orders' energies, with a classical Monte Carlo", "program": "The DFT code and UppASD 6.0.2", "known_error": "On oxides and fluorides with a U it was mostly too low, and came within a quarter of the measured ordering temperature for 7 of 9 in our first test but only 1 of 11 in a second, where it gave 0.1 to 2 times the measured one, and it was far too high for a ferromagnetic iodide."}, "notes": ["These values belong to the calculated collinear order, which may well not be the real one, and another order would have others.", "The couplings are from the energies of collinear orders, with the relaxed crystal held. 13 runs were made, in cells of up to 72 atoms. The k-meshes have 12 to 24 points.", "The model leaves out anisotropy, which can hold a collinear order against a small gain.", "The Curie–Weiss temperature is much rougher than an ordering temperature, and can have the wrong sign where couplings compete.", "A coupling's neighbours are the number of such pairs that an atom of its first site has, on average.", "With the same couplings, quantum spins S would have mean-field and Curie–Weiss temperatures (S + 1)/S times as large as these classical ones.", "With a U the couplings and magnons may still be too strong. Classical spins order too low, which can hide that in the temperature.", "The remaining notes are on the crystal's structure and ground state.", "In our tests on oxides, the gap in r²SCAN with a U missed measured ones by 0.5 eV on average, and was about as often too wide as too narrow.", "r²SCAN+U can choose the wrong magnetic order, or give one to a crystal that really has none."], "caution": "Some of these results are doubtful; see the notes after them.", "structure": {"cell": {"a": 14.157, "b": 5.744, "c": 5.046}, "sites": [["Co", "4c", 0, 0.1588, 0.25], ["Nb", "8d", 0.1598, 0.3188, 0.7482], ["O", "8d", 0.0789, 0.1188, 0.907], ["O", "8d", 0.0958, 0.3947, 0.425], ["O", "8d", 0.2445, 0.3753, 0.0773]], "relaxed_in": "r²SCAN+U (U = 2.3 eV on Co)", "starting_structure": "a measured one from the Crystallography Open Database"}, "values": {"curie_temperature_K": null, "mean_field_temperature_K": null, "curie_weiss_temperature_K": 7.9, "model_keeps_the_order": false, "magnon_bandwidth_meV": null, "mean_spins_with_what_they_induce_μB": {"Co": 3.0}, "chief_couplings": [{"pair": "Co–Co", "distance_Å": 3.11, "neighbours": 2, "J_meV": 1.53}, {"pair": "Co–Co", "distance_Å": 4.66, "neighbours": 2, "J_meV": -0.17}, {"pair": "Co–Co", "distance_Å": 5.05, "neighbours": 2, "J_meV": -0.33}]}, "measured": ["The measured magnetic order is antiferromagnetic, doubling the 5.7 Å axis, at low temperature (quoted by Cabrera et al., arXiv:1402.7355, 2014).", "The measured Néel temperature is 2.95 K, into an incommensurate spin-density wave (quoted by Woodland et al., arXiv:2308.07699, 2023).", "A real order can be non-collinear, or repeat over a longer distance than any of the few arrangements that are calculated."], "ground_state": {"method": "r²SCAN+U", "program": "dft", "energy_above_hull_meV_per_atom": 0, "magnetic_order": "ferromagnetic", "kind_of_order_is_decided_in_this_method": false}, "notes_on_the_results": {"notes": ["They are fitted to E = −Σ J e·e over pairs of unit vectors, so a positive J favours parallel spins. There are 5 couplings, out to 7.6 Å, which take in those of longer bonds. Of the couplings, 2 are too small to tell from none, and taken as none. The fit misses the energies by 0.03 meV per spin, where those energies span 3.4 meV per spin. One of the orders lies 0.36 meV per spin below the calculated order.", "All of one atom's couplings add up to: Co +2.04 meV.", "Cooled in UppASD, the model ends in a spiral or canted state, 0.34 meV per spin below this order. That gain is 24.8% of the cooled state's energy. In that state the Co–Co pairs at 4.66 Å that are parallel in this order have a mean cosine of −1.00.", "In a classical Monte Carlo (UppASD) the cooled state orders at 2.1 K, against 11 K in mean field. Since that state isn't the collinear order that was calculated, neither of its temperatures is given as a value. In one direction its order has next to no stiffness, since its layers or chains are hardly coupled or since couplings cancel, and a lone layer or chain of such spins never quite orders. So the Monte Carlo's figure is only an estimate: the temperature at which the order spreads across the finite sample that was simulated, or across one of its layers. Whether and where the real crystal orders would depend on its anisotropy and on quantum fluctuations, which are left out.", "The remaining notes are on the crystal's structure and ground state.", "The magnetic order is undecided, since the lowest states are too close to rank with confidence.", "The gap depends on the order: in r²SCAN+U and on the same k-points, another state, with opposed spins and no net moment, has a gap that is 0.14 eV wider."]}, "run_times": {"this_property": ["r²SCAN+U single point, 3 runs (36 atoms, 24 k-points, spin-polarised): 32 to 57 s each on 4 vCPUs (AMD EPYC), summing to 2.4 min.", "r²SCAN+U single point, 10 runs (spin-polarised): from 10 s (36 atoms, 24 k-points) to 80 s (72 atoms, 18 k-points) on 16 vCPUs (AMD EPYC), summing to 6.1 min.", "UppASD, classical Heisenberg Monte Carlo temperature scan with the model's ground state (4 spins and 12 couplings per cell, supercells of some thousands of spins): 33 s on 16 vCPUs (AMD EPYC).", "Together these used 1.9 vCPU-hours."]}}